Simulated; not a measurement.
{"formula": "LiInTe2", "space_group": "I-42d", "property": "shifts of the vibrations at Γ with pressure", "method": {"name": "harmonic modes at Γ, from force constants by displacements in r²SCAN+rVV10, in cells with 2% less and more volume, with the shape and atoms relaxed", "program": "The DFT code, with our own scripts for the modes and their slopes", "known_error": "In our tests on 14 insulators without moments, half of 62 measured slopes, all under 10 cm⁻¹ per GPa, were met within 0.4, and nine in ten within 1.1."}, "notes": ["A Grüneisen parameter is −d ln ν/d ln V, and a slope is that times the frequency over the bulk modulus, both at zero pressure and 0 K.", "Under 50 cm⁻¹ neither a Grüneisen parameter nor a slope counts as a value, since a small error in the forces can change them much.", "In our tests, two codes' Grüneisen parameters differed by up to 0.15 for lines above 170 cm⁻¹, and mostly by up to 0.4 for those from 90 to 150, and none under 90 was compared. For a line near 90 cm⁻¹ that pressure softens fast, they were −5.9 and −4.4.", "Polar modes are taken at their transverse frequencies.", "The values leave out spin–orbit coupling.", "The remaining notes are on the crystal's structure and ground state.", "The gap in r²SCAN+rVV10 is typically 20 to 30% too narrow, by our tests.", "With spin–orbit coupling a gap in r²SCAN+rVV10 is usually too narrow, so it needn't be nearer the real one than the gap without."], "values": {"highest_mode_slope_cm-1_per_GPa": 26.3, "highest_mode_gruneisen_parameter": 2.21, "least_gruneisen_parameter_of_modes_from_50_cm-1": -0.5, "modes": [{"frequency_cm-1": 43, "symmetry": "E", "allowed_in": "Raman and infrared", "gruneisen_parameter": null, "slope_cm-1_per_GPa": null, "kinetic_energy_and_motion": "Te 75%, In 21%"}, {"frequency_cm-1": 60, "symmetry": "B2", "allowed_in": "Raman and infrared", "gruneisen_parameter": -0.5, "slope_cm-1_per_GPa": -1.2, "kinetic_energy_and_motion": "Te 71%, In 25%"}, {"frequency_cm-1": 61, "symmetry": "E", "allowed_in": "Raman and infrared", "gruneisen_parameter": -0.4, "slope_cm-1_per_GPa": -0.9, "kinetic_energy_and_motion": "Te 64%, In 34%"}, {"frequency_cm-1": 69, "symmetry": "B1", "allowed_in": "Raman", "gruneisen_parameter": -0.3, "slope_cm-1_per_GPa": -0.8, "kinetic_energy_and_motion": "Te 59%, In 38%"}, {"frequency_cm-1": 91, "symmetry": "A2", "allowed_in": "neither Raman nor infrared", "gruneisen_parameter": 1.5, "slope_cm-1_per_GPa": 4.9, "kinetic_energy_and_motion": "Te 100%"}, {"frequency_cm-1": 115, "symmetry": "A1", "allowed_in": "Raman", "gruneisen_parameter": 1.1, "slope_cm-1_per_GPa": 4.4, "kinetic_energy_and_motion": "Te 100%"}, {"frequency_cm-1": 134, "symmetry": "A2", "allowed_in": "neither Raman nor infrared", "gruneisen_parameter": 0.8, "slope_cm-1_per_GPa": 3.7, "kinetic_energy_and_motion": "Te 100%; stretches In–Te"}, {"frequency_cm-1": 163, "symmetry": "B2", "allowed_in": "Raman and infrared", "gruneisen_parameter": 0.9, "slope_cm-1_per_GPa": 5.4, "kinetic_energy_and_motion": "Te 56%, In 44%; stretches In–Te"}, {"frequency_cm-1": 166, "symmetry": "E", "allowed_in": "Raman and infrared", "gruneisen_parameter": 0.9, "slope_cm-1_per_GPa": 5.3, "kinetic_energy_and_motion": "In 55%, Te 44%; stretches In–Te"}, {"frequency_cm-1": 166, "symmetry": "B1", "allowed_in": "Raman", "gruneisen_parameter": 0.9, "slope_cm-1_per_GPa": 5.5, "kinetic_energy_and_motion": "In 62%, Te 38%; stretches In–Te"}, {"frequency_cm-1": 169, "symmetry": "E", "allowed_in": "Raman and infrared", "gruneisen_parameter": 0.9, "slope_cm-1_per_GPa": 5.2, "kinetic_energy_and_motion": "In 58%, Te 41%; stretches In–Te"}, {"frequency_cm-1": 311, "symmetry": "E", "allowed_in": "Raman and infrared", "gruneisen_parameter": 2.27, "slope_cm-1_per_GPa": 25.3, "kinetic_energy_and_motion": "Li 97%; stretches Li–Te"}, {"frequency_cm-1": 316, "symmetry": "E", "allowed_in": "Raman and infrared", "gruneisen_parameter": 2.17, "slope_cm-1_per_GPa": 24.6, "kinetic_energy_and_motion": "Li 96%; stretches Li–Te"}, {"frequency_cm-1": 320, "symmetry": "B2", "allowed_in": "Raman and infrared", "gruneisen_parameter": 2.42, "slope_cm-1_per_GPa": 27.8, "kinetic_energy_and_motion": "Li 94%; stretches Li–Te"}, {"frequency_cm-1": 331, "symmetry": "B1", "allowed_in": "Raman", "gruneisen_parameter": 2.21, "slope_cm-1_per_GPa": 26.3, "kinetic_energy_and_motion": "Li 97%; stretches Li–Te"}], "bulk_modulus_GPa": 28, "percent_change_of_axes_for_1_percent_of_volume": {"a": 0.4, "c": 0.2}}, "structure": {"cell": {"a": 6.441, "c": 12.598}, "sites": [["Li", "4a", 0, 0, 0], ["In", "4b", 0, 0, 0.5], ["Te", "8d", 0.2422, 0.25, 0.125]], "relaxed_in": "r²SCAN+rVV10", "starting_structure": "a calculated one from the Materials Project"}, "ground_state": {"method": "r²SCAN+rVV10", "program": "dft", "energy_above_hull_meV_per_atom": 0, "magnetic_order": "none"}, "notes_on_the_results": {"notes": ["A separate calculation of its harmonic spectrum, by frozen waves, found no imaginary mode at its own wavevectors."]}, "run_times": {"this_property": ["r²SCAN+rVV10 relaxation in a fixed cell, 5 runs (8 atoms, 147 k-points): from 5 s (1 step) to 19 s (3 steps) on 16 vCPUs (AMD EPYC), summing to 47 s.", "r²SCAN+rVV10 finite-difference Γ-point phonons with their ground state, 3 runs (8 atoms, 75 k-points): 56 to 75 s each on 16 vCPUs (Intel Xeon), summing to 3.3 min.", "Together these used 66 vCPU-minutes."]}}